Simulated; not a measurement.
{"formula": "LaScZn2Al2", "space_group": "P-3m1", "property": "magnetic moments under pressure", "method": {"name": "r²SCAN, from cells of slightly less and more volume with the shape and atoms relaxed, at 0 K", "program": "dft", "known_error": "In our tests of r²SCAN on three strongly magnetic metals, the net moment's fall with pressure was within 12% of the measured one in two of them, but three times too small in YFe₂, and in 29 crystals whose d ln m/d ln V was 1 or more, another meta-GGA found no magnetic order in half, and typically differed by a factor of two in the rest."}, "caution": "The crystal's structure or ground state is in some doubt; see the notes after the results.", "structure": {"cell": {"a": 4.418, "c": 7.394}, "sites": [["La", "1a", 0, 0, 0], ["Sc", "1b", 0, 0, 0.5], ["Zn", "2d", "1/3", "2/3", 0.3056], ["Al", "2d", "1/3", "2/3", 0.7067]], "relaxed_in": "r²SCAN", "starting_structure": "a calculated one from the Alexandria database"}, "values": {"log_moment_slope_with_log_volume": -0.29, "hydrostatic_bulk_modulus_GPa": 73.7}, "ground_state": {"method": "r²SCAN", "program": "dft", "energy_above_hull_meV_per_atom": 0, "magnetic_order": "ferromagnetic", "kind_of_order_is_decided_in_this_method": false}, "notes_on_the_results": {"notes": ["With 2% less and more volume (steps of 0.02 in ln V), and the shape and atoms relaxed, in the same magnetic order, the pressure changes by +1.53 and −1.41 GPa, which is a bulk modulus of 73.7 GPa. Each 1% of volume changes a by 0.28% and c by 0.45%.", "The integral of the spin density's size, which is 0.09 μB per atom, changes by +0.61% when squeezed and by −0.56% when stretched, so d ln m/d ln V is −0.29. The net moment changes by +0.005 and −0.004 μB per formula unit.", "The remaining notes are on the crystal's structure and ground state.", "DFT often gives a metal weak moments that the real one lacks, so this one's may not be real."]}, "run_times": {"this_property": ["r²SCAN relaxation in a fixed cell, 5 runs (6 atoms, 847 k-points, spin-polarised): from 6 s (1 step) to 49 s (4 steps) on 16 vCPUs, summing to 1.9 min."]}}